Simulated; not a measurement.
{"formula": "Li2BaMg(PO4)2", "space_group": "P-3", "property": "Bader charges", "method": {"name": "r²SCAN, with Bader's analysis of the density", "program": "our DFT code", "known_error": "In our tests on over 100 crystals, our DFT code's and VASP's mean charges of an element differed by 0.01 e in the median, and by about 0.3 e at most, in perchlorates, where our DFT code's match a calculation with all the electrons."}, "notes": ["A Bader charge is not an oxidation state: in a salt it's usually smaller, and in an alloy it also counts how the atoms share the space.", "Our own script averages the atoms' charges, and gives any maximum of the density on a bond between two like atoms of a non-metal or metalloid to those atoms.", "The remaining notes are on the crystal's structure and ground state.", "The gap in r²SCAN is typically 20 to 30% too narrow, by our tests."], "structure": {"cell": {"a": 5.04, "c": 7.069}, "sites": [["Li", "2d", "1/3", "2/3", 0.2608], ["Ba", "1a", 0, 0, 0], ["Mg", "1b", 0, 0, 0.5], ["P", "2d", "1/3", "2/3", 0.7495], ["O", "2d", "1/3", "2/3", 0.9671], ["O", "6g", 0.0615, 0.3599, 0.6795]], "relaxed_in": "r²SCAN", "starting_structure": "a calculated one from the Materials Project"}, "values": {"mean_charges_e": {"Li": 0.9, "Ba": 1.63, "Mg": 1.79, "P": 3.86, "O": -1.62}, "mean_basin_volumes_Å3": {"Li": 3.1, "Ba": 21.3, "Mg": 4.8, "P": 2.8, "O": 14.7}}, "ground_state": {"method": "r²SCAN", "program": "our DFT code", "energy_above_hull_meV_per_atom": 0, "magnetic_order": "none"}, "run_times": {"this_property": ["Our DFT code, r²SCAN single point with Bader charges (14 atoms, 288 k-points): 9 s on 4 vCPUs (AMD EPYC)."]}}